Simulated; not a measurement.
{"material": "PbZr₀.₂₅Sn₀.₇₅O₃/CaSnO₃ on NdScO₃(001)", "family": "junctions of perovskite oxides", "design": {"substrate": "NdScO3", "face": "001", "first": "PbZr0.25Sn0.75O3", "second": "CaSnO3"}, "junction": "PbZr₀.₂₅Sn₀.₇₅O₃/CaSnO₃ on NdScO₃(001)", "structure": "perovskite", "substrate": "NdScO₃", "face": "(001)", "method": {"program": "dft", "version": "0.2.0 for most permittivities and relaxations of superlattices", "settings": "PAW at 520 eV. Each layer is relaxed in r²SCAN as a strained bulk crystal. Its band edges are those of a dielectric-dependent hybrid, which is PBE0 with its share of exact exchange set once to the inverse of the layer's electronic permittivity in r²SCAN. r²SCAN adds the shifts from a finer k-mesh and from spin–orbit coupling. The potentials at the atoms of an r²SCAN superlattice line up the two layers, whose middles are held while the interfaces relax, and the barriers are the mean of its two interfaces'."}, "check_against_measurements": {"summary": "The barrier for holes was compared with five measured junctions (Schafranek et al., 2011; Treske et al., 2015; Baniecki et al., 2017; Kim et al., 2019; Hoffmann et al., 2026), which are too few for a verdict. Two of the five are photoemission values that their authors think 0.3 and 0.4 eV too small, and two more junctions were left out since laboratories disagree. Its mean error was 0.58 eV in a value, more than the measured values' mean size of 0.34 eV, and 0.43 eV in a change between two junctions, which beats predicting no change (0.73 eV) only through one of the five. Two barriers calculated as 1.1 eV were measured as 0.16 and 0.30 eV, and one calculated as −0.54 eV as 0.15 eV. HSE06, which hadn't been chosen beforehand, did better on the same five, with 0.37 eV in a value and 0.16 eV in a change. The barrier for electrons did worse than predicting no change, with a mean error of 1.2 eV on six junctions, whose values were derived from valence offsets and gaps, or from tunnelling fits that their authors call underestimates (Kim et al., 2017 and 2019; Cho et al., 2021). Alloys and the gaps are unchecked.", "properties": {"barrier for holes": {"bar": "missed, with too few cases, an error in a change of 0.43 eV, against a bar of 0.35 and 0.73 for predicting no change, and an error in a value of 0.58 eV, against a bar of 0.17", "least_change_taken_as_resolved": "0.75 eV"}}, "failed": {"barrier for electrons": "an error in a change of 0.83 eV, against a bar of 0.13 and 0.27 for predicting no change"}}, "warnings": "An alloy is one small ordered cell, the interfaces are undoped, and the atoms don't vibrate. Whether a layer could be grown, or would relax its strain, separate or take another structure, is untested. Each bulk layer keeps a centre of inversion, so a ferroelectric is calculated unpolarised. The superlattice's free planes can polarise. In five junctions with a titanate, barring their moves in the plane changed the r²SCAN line-up by up to 0.05 eV. Relaxed in the DFT code's r²SCAN, eleven alloys' lattice constants lay from 0.1% below to 0.8% above the interpolated ones, so an alloy's strains can be out by that much. Two B cations in equal amounts are in rock-salt order, whose gap may be far from a random alloy's. The layers share an AO plane at one interface and a BO₂ plane at the other, and the barriers are the mean of the two. Those planes leave no charge even where the cations' valences differ, so any electron gas is left out.", "definitions": "The barrier for electrons is the second layer's conduction edge less the first's, and that for holes is the first's valence edge less the second's. Of the four methods, the last is the result, and the only one that the check against measurements speaks of. The substrate only sets the lattice in the plane. Strain is positive under tension, against a lattice that in an alloy is interpolated linearly between calculated ones.", "barriers_from_the_first_layer_into_the_second_eV": {"r²SCAN": {"electrons": -0.435, "holes": 0.585}, "HSE06": {"electrons": -0.412, "holes": 0.849}, "dielectric-dependent hybrid": {"electrons": -0.235, "holes": 1.227}, "that hybrid with spin–orbit coupling": {"electrons": 0.105, "holes": 1.217}}, "calculated_alignment": "straddling (type I)", "layers": [{"material": "PbZr₀.₂₅Sn₀.₇₅O₃", "is_an_ordered_model_of_an_alloy": true, "strains_along_the_cell_vectors_in_the_plane_percent": [-1.7, -1.7], "principal_strains_in_the_plane_percent": [-1.7, -1.7], "strain_along_the_growth_percent": 1.98, "mean_bonds_A": {"Zr–O": 2.084, "Sn–O": 2.06}, "mean_B_O_B_angles_degrees": {"in the plane": 157.7, "across the plane": 165.4}, "electronic_permittivity_r2scan": 5.61, "share_of_exact_exchange": 0.178, "orbitals_of_the_edges_r2scan": {"valence": {"O 2s": 0.006, "O 2p": 0.709, "Sn 5p": 0.009, "Pb 6s": 0.264, "Pb 6p": 0.01}, "conduction": {"O 2s": 0.137, "O 2p": 0.061, "Zr 4d": 0.015, "Pb 6p": 0.782}}, "gap_eV": {"r²SCAN": 2.919, "HSE06": 3.521, "dielectric-dependent hybrid": 3.698, "that hybrid with spin–orbit coupling": 3.371}, "structure_before_relaxing_A": {"symbols": ["O", "O", "O", "O", "O", "O", "O", "O", "O", "O", "O", "O", "Zr", "Sn", "Sn", "Sn", "Pb", "Pb", "Pb", "Pb"], "cell": [[5.683, 0.0, 0.0], [0.0, 5.683, 0.0], [0.0, 0.0, 8.259294]], "positions": [[1.278675, 1.562825, -0.206497], [4.120175, 1.278675, 0.206497], [1.562825, 4.404325, -0.206497], [4.404325, 4.120175, 0.206497], [0.28413, 0.0, 2.064824], [2.55737, 2.8415, 2.064824], [1.562825, 1.278675, 4.336144], [4.404325, 1.562825, 3.923151], [1.278675, 4.120175, 4.336144], [4.120175, 4.404325, 3.923151], [-0.28413, 0.0, 6.194471], [3.12563, 2.8415, 6.194471], [0.0, 0.0, 0.0], [2.8415, 2.8415, 0.0], [0.0, 0.0, 4.129647], [2.8415, 2.8415, 4.129647], [2.8415, 0.0, 2.064824], [0.0, 2.8415, 2.064824], [2.8415, 0.0, 6.194471], [0.0, 2.8415, 6.194471]]}, "structure_after_relaxing_A": {"symbols": ["O", "O", "O", "O", "O", "O", "O", "O", "O", "O", "O", "O", "Zr", "Sn", "Sn", "Sn", "Pb", "Pb", "Pb", "Pb"], "cell": [[5.683, 0.0, 0.0], [0.0, 5.683, 0.0], [0.046788, -0.043612, 8.337199]], "positions": [[1.240419, 1.630073, 8.161413], [3.992117, 1.179153, -0.00215], [1.737671, 4.460235, 8.339349], [4.489369, 4.009316, 0.175786], [0.183537, 0.153368, 2.113362], [2.645166, 2.621973, 2.101473], [1.718008, 1.129178, 4.358753], [4.57294, 1.689454, 4.167081], [1.156849, 3.949934, 4.170118], [4.01178, 4.510211, 3.978446], [5.546252, -0.196979, 6.223837], [3.084622, 3.017416, 6.235726], [0.0, -0.0, 0.0], [2.8415, 2.8415, 0.0], [0.023394, -0.021806, 4.168599], [2.864894, 2.819694, 4.168599], [2.799704, 0.058451, 2.071853], [0.074975, 2.790423, 2.127967], [2.930084, -0.102063, 6.265346], [-0.028186, 2.848966, 6.209231]]}}, {"material": "CaSnO₃", "is_an_ordered_model_of_an_alloy": false, "strains_along_the_cell_vectors_in_the_plane_percent": [1.61, 1.61], "principal_strains_in_the_plane_percent": [1.61, 1.61], "strain_along_the_growth_percent": -1.16, "mean_bonds_A": {"Sn–O": 2.076}, "mean_B_O_B_angles_degrees": {"in the plane": 148.6, "across the plane": 144.2}, "electronic_permittivity_r2scan": 3.98, "share_of_exact_exchange": 0.251, "orbitals_of_the_edges_r2scan": {"valence": {"O 2p": 0.991, "Sn 4d": 0.006}, "conduction": {"O 2s": 0.236, "O 2p": 0.239, "Sn 5s": 0.381, "Ca 3s": 0.006, "Ca 4s": 0.137}}, "gap_eV": {"r²SCAN": 3.069, "HSE06": 3.958, "dielectric-dependent hybrid": 4.69, "that hybrid with spin–orbit coupling": 4.693}, "structure_before_relaxing_A": {"symbols": ["O", "O", "O", "O", "O", "O", "O", "O", "O", "O", "O", "O", "Sn", "Sn", "Sn", "Sn", "Ca", "Ca", "Ca", "Ca"], "cell": [[5.683, 0.0, 0.0], [0.0, 5.683, 0.0], [0.0, 0.0, 7.833609]], "positions": [[1.278675, 1.562825, -0.195857], [4.120175, 1.278675, 0.195857], [1.562825, 4.404325, -0.195857], [4.404325, 4.120175, 0.195857], [0.284125, 0.0, 1.958402], [2.557375, 2.8415, 1.958402], [1.278675, 1.562825, 4.112662], [4.120175, 1.278675, 3.720947], [1.562825, 4.404325, 4.112662], [4.404325, 4.120175, 3.720947], [-0.284125, 0.0, 5.875207], [3.125625, 2.8415, 5.875207], [0.0, 0.0, 0.0], [2.8415, 2.8415, 0.0], [0.0, 0.0, 3.916804], [2.8415, 2.8415, 3.916804], [2.8415, 0.0, 1.958402], [0.0, 2.8415, 1.958402], [2.8415, 0.0, 5.875207], [0.0, 2.8415, 5.875207]]}, "structure_after_relaxing_A": {"symbols": ["O", "O", "O", "O", "O", "O", "O", "O", "O", "O", "O", "O", "Sn", "Sn", "Sn", "Sn", "Ca", "Ca", "Ca", "Ca"], "cell": [[5.683, 0.0, 0.0], [0.0, 5.683, 0.0], [0.0, 0.0, 7.817549]], "positions": [[1.146789, 1.685849, 7.40075], [3.988289, 1.155651, 0.4168], [1.694711, 4.527349, 7.40075], [4.536211, 3.997151, 0.4168], [0.590852, 0.222163, 1.954387], [2.250648, 3.063663, 1.954387], [1.146789, 1.685849, 4.325575], [3.988289, 1.155651, 3.491975], [1.694711, 4.527349, 4.325575], [4.536211, 3.997151, 3.491975], [5.092148, -0.222163, 5.863162], [3.432352, 2.619337, 5.863162], [0.0, -0.0, -0.0], [2.8415, 2.8415, -0.0], [0.0, -0.0, 3.908775], [2.8415, 2.8415, 3.908775], [2.903618, -0.272149, 1.954387], [-0.062118, 2.569351, 1.954387], [2.779382, 0.272149, 5.863162], [0.062118, 3.113649, 5.863162]]}}], "superlattice": {"thicknesses_A": {"CaSnO₃": 21.5, "PbZr₀.₂₅Sn₀.₇₅O₃": 27.1}, "atoms_held": [1, 3, 6, 8, 11, 14, 17, 20, 23, 26, 29, 31, 34, 36, 39, 42, 45, 48, 51, 53, 56, 59, 63, 66, 70, 73, 76, 79, 82, 85, 89, 92, 95, 98, 102, 105, 108, 111, 115, 118], "structure_before_relaxing_A": {"symbols": ["O", "O", "O", "O", "O", "O", "O", "O", "O", "O", "O", "O", "O", "O", "O", "O", "O", "O", "O", "O", "O", "O", "O", "O", "O", "O", "O", "O", "O", "O", "O", "O", "O", "Sn", "Sn", "Sn", "Sn", "Sn", "Sn", "Sn", "Sn", "Sn", "Sn", "Sn", "Ca", "Ca", "Ca", "Ca", "Ca", "Ca", "Ca", "Ca", "Ca", "Ca", "Ca", "O", "O", "O", "O", "O", "O", "O", "O", "O", "O", "O", "O", "O", "O", "O", "O", "O", "O", "O", "O", "O", "O", "O", "O", "O", "O", "O", "O", "O", "O", "O", "O", "O", "O", "O", "O", "O", "O", "O", "Zr", "Zr", "Zr", "Sn", "Sn", "Sn", "Sn", "Sn", "Sn", "Sn", "Sn", "Sn", "Sn", "Pb", "Pb", "Pb", "Pb", "Pb", "Pb", "Pb", "Pb", "Pb", "Pb", "Pb", "Pb", "Pb"], "cell": [[5.683, 0.0, 0.0], [0.0, 5.683, 0.0], [0.152061, -0.141739, 48.594156]], "positions": [[1.29885, 1.54411, 48.177357], [1.146789, 1.685849, 7.40075], [1.146789, 1.685849, 15.218299], [3.988289, 1.155651, 8.234349], [3.988289, 1.155651, 16.051898], [1.846772, 4.38561, 48.177357], [1.694711, 4.527349, 7.40075], [1.694711, 4.527349, 15.218299], [4.536211, 3.997151, 8.234349], [4.536211, 3.997151, 16.051898], [0.590852, 0.222163, 1.954387], [0.590852, 0.222163, 9.771936], [0.590852, 0.222163, 17.589485], [2.250648, 3.063663, 1.954387], [2.250648, 3.063663, 9.771936], [2.250648, 3.063663, 17.589485], [1.146789, 1.685849, 4.325575], [1.146789, 1.685849, 12.143124], [1.146789, 1.685849, 19.960673], [3.988289, 1.155651, 3.491975], [3.988289, 1.155651, 11.309524], [3.988289, 1.155651, 19.127073], [1.694711, 4.527349, 4.325575], [1.694711, 4.527349, 12.143124], [1.694711, 4.527349, 19.960673], [4.536211, 3.997151, 3.491975], [4.536211, 3.997151, 11.309524], [4.536211, 3.997151, 19.127073], [5.092148, 5.460837, 5.863162], [5.092148, 5.460837, 13.680711], [3.432352, 2.619337, 5.863162], [3.432352, 2.619337, 13.680711], [3.432352, 2.619337, 21.49826], [0.0, 0.0, -0.0], [5.683, 0.0, 7.817549], [5.683, 0.0, 15.635098], [2.8415, 2.8415, 7.817549], [2.8415, 2.8415, 15.635098], [5.683, 0.0, 3.908775], [5.683, 0.0, 11.726324], [5.683, 0.0, 19.543873], [2.8415, 2.8415, 3.908775], [2.8415, 2.8415, 11.726324], [2.8415, 2.8415, 19.543873], [2.903618, 5.410851, 1.954387], [2.903618, 5.410851, 9.771936], [2.903618, 5.410851, 17.589485], [5.620882, 2.569351, 1.954387], [5.620882, 2.569351, 9.771936], [5.620882, 2.569351, 17.589485], [2.779382, 0.272149, 5.863162], [2.779382, 0.272149, 13.680711], [0.062118, 3.113649, 5.863162], [0.062118, 3.113649, 13.680711], [5.745118, 3.113649, 21.49826], [1.205328, 1.662782, 23.406774], [1.252116, 1.61917, 31.743973], [1.298904, 1.575558, 40.081172], [4.003814, 1.16825, 23.58041], [4.050602, 1.124638, 31.917609], [4.09739, 1.081026, 40.254808], [4.144178, 1.037414, 48.592007], [1.70258, 4.492944, 23.58471], [1.749368, 4.449332, 31.921909], [1.796156, 4.40572, 40.259108], [4.501066, 3.998413, 23.758346], [4.547854, 3.954801, 32.095545], [4.594642, 3.911189, 40.432744], [4.489369, 4.009316, 0.175786], [0.195234, 0.142465, 25.695922], [0.242022, 0.098853, 34.033121], [0.28881, 0.055241, 42.37032], [2.656863, 2.61107, 25.684033], [2.703651, 2.567458, 34.021232], [2.750439, 2.523846, 42.358431], [1.729705, 1.118275, 27.941313], [1.776493, 1.074663, 36.278512], [1.823281, 1.031051, 44.615711], [4.584637, 1.678551, 27.749641], [4.631425, 1.634939, 36.08684], [4.678213, 1.591327, 44.424039], [1.168546, 3.939031, 27.752678], [1.215334, 3.895419, 36.089877], [1.262122, 3.851807, 44.427076], [4.023477, 4.499308, 27.561006], [4.070265, 4.455696, 35.898205], [4.117053, 4.412084, 44.235404], [5.511161, 5.51873, 21.469198], [5.557949, 5.475118, 29.806397], [5.604737, 5.431506, 38.143596], [5.651525, 5.387894, 46.480795], [3.096319, 3.006513, 29.818286], [3.143107, 2.962901, 38.155485], [3.189895, 2.919289, 46.492684], [5.694697, -0.010903, 23.58256], [5.741485, -0.054515, 31.919759], [5.788273, -0.098127, 40.256958], [2.853197, 2.830597, 23.58256], [2.899985, 2.786985, 31.919759], [2.946773, 2.743373, 40.256958], [2.8415, 2.8415, 0.0], [5.718091, -0.032709, 27.751159], [5.764879, -0.076321, 36.088358], [5.811667, -0.119933, 44.425557], [2.876591, 2.808791, 27.751159], [2.923379, 2.765179, 36.088358], [2.970167, 2.721567, 44.425557], [2.811401, 0.047548, 25.654413], [2.858189, 0.003936, 33.991612], [2.904977, -0.039676, 42.328811], [0.086672, 2.77952, 25.710527], [0.13346, 2.735908, 34.047726], [0.180248, 2.692296, 42.384925], [2.894993, 5.613646, 21.510707], [2.941781, 5.570034, 29.847906], [2.988569, 5.526422, 38.185105], [3.035357, 5.48281, 46.522304], [5.666511, 2.838063, 29.791791], [5.713299, 2.794451, 38.12899], [5.760087, 2.750839, 46.466189]]}, "structure_after_relaxing_A": {"symbols": ["O", "O", "O", "O", "O", "O", "O", "O", "O", "O", "O", "O", "O", "O", "O", "O", "O", "O", "O", "O", "O", "O", "O", "O", "O", "O", "O", "O", "O", "O", "O", "O", "O", "Sn", "Sn", "Sn", "Sn", "Sn", "Sn", "Sn", "Sn", "Sn", "Sn", "Sn", "Ca", "Ca", "Ca", "Ca", "Ca", "Ca", "Ca", "Ca", "Ca", "Ca", "Ca", "O", "O", "O", "O", "O", "O", "O", "O", "O", "O", "O", "O", "O", "O", "O", "O", "O", "O", "O", "O", "O", "O", "O", "O", "O", "O", "O", "O", "O", "O", "O", "O", "O", "O", "O", "O", "O", "O", "O", "Zr", "Zr", "Zr", "Sn", "Sn", "Sn", "Sn", "Sn", "Sn", "Sn", "Sn", "Sn", "Sn", "Pb", "Pb", "Pb", "Pb", "Pb", "Pb", "Pb", "Pb", "Pb", "Pb", "Pb", "Pb", "Pb"], "cell": [[5.683, 0.0, 0.0], [0.0, 5.683, 0.0], [0.152061, -0.141739, 48.594156]], "positions": [[1.27119, 1.568395, 48.30183], [1.146789, 1.685849, 7.40075], [1.150866, 1.68195, 15.207491], [3.988289, 1.155651, 8.234349], [3.98903, 1.149363, 16.051842], [1.876445, 4.425517, 48.347765], [1.694711, 4.527349, 7.40075], [1.69909, 4.526891, 15.224972], [4.536211, 3.997151, 8.234349], [4.540547, 3.996091, 16.054847], [0.542365, 0.21239, 1.953895], [0.590852, 0.222163, 9.771936], [0.591627, 0.229409, 17.585993], [2.285915, 3.036184, 1.953086], [2.250648, 3.063663, 9.771936], [2.261662, 3.042305, 17.584809], [1.142536, 1.683122, 4.317665], [1.146789, 1.685849, 12.143124], [1.101484, 1.724789, 19.944086], [3.977023, 1.146867, 3.473505], [3.988289, 1.155651, 11.309524], [3.999917, 1.170908, 19.135475], [1.692577, 4.525519, 4.309726], [1.694711, 4.527349, 12.143124], [1.646516, 4.482896, 19.888034], [4.539596, 3.988034, 3.480596], [4.536211, 3.997151, 11.309524], [4.495252, 4.029815, 19.135949], [5.087325, 5.457337, 5.862252], [5.092148, 5.460837, 13.680711], [3.433489, 2.614866, 5.861519], [3.432352, 2.619337, 13.680711], [3.374289, 2.814465, 21.537506], [0.016231, -0.017012, -0.01728], [5.683, -0.0, 7.817549], [5.684856, 0.003624, 15.632922], [2.8415, 2.8415, 7.817549], [2.844527, 2.835561, 15.634064], [5.669633, -0.000625, 3.907423], [5.683, 0.0, 11.726324], [5.68444, 0.002143, 19.532197], [2.846732, 2.837971, 3.907349], [2.8415, 2.8415, 11.726324], [2.830096, 2.821724, 19.550045], [2.874179, 5.411417, 1.922429], [2.903618, 5.410851, 9.771936], [2.906728, 5.394863, 17.581785], [5.63995, 2.579606, 1.92714], [5.620882, 2.569351, 9.771936], [5.624737, 2.58806, 17.610647], [2.771697, 0.268871, 5.856073], [2.779382, 0.272149, 13.680711], [0.064272, 3.111158, 5.858138], [0.062118, 3.113649, 13.680711], [5.727899, 3.085416, 21.583392], [1.183763, 1.715366, 23.258249], [1.252116, 1.61917, 31.743973], [1.296823, 1.584435, 40.089232], [4.003981, 1.183872, 23.807377], [4.050602, 1.124638, 31.917609], [4.097689, 1.083847, 40.278089], [4.152965, 1.027558, 48.883802], [1.658616, 4.465887, 23.393192], [1.749368, 4.449332, 31.921909], [1.809189, 4.420193, 40.243265], [4.52449, 4.006533, 23.809531], [4.547854, 3.954801, 32.095545], [4.604022, 3.907964, 40.432394], [4.505781, 4.016839, 0.340341], [0.278592, 0.056096, 25.702077], [0.242022, 0.098853, 34.033121], [0.317281, 0.012474, 42.371841], [2.573674, 2.693842, 25.679658], [2.703651, 2.567458, 34.021232], [2.732265, 2.563657, 42.361921], [1.735118, 1.118214, 27.949379], [1.776493, 1.074663, 36.278512], [1.781373, 1.07999, 44.626932], [4.558615, 1.658489, 27.694635], [4.631425, 1.634939, 36.08684], [4.662599, 1.580713, 44.342706], [1.165178, 3.94251, 27.827636], [1.215334, 3.895419, 36.089877], [1.307369, 3.907202, 44.500603], [4.04216, 4.483897, 27.555677], [4.070265, 4.455696, 35.898205], [4.144248, 4.396543, 44.221892], [5.332324, 5.495077, 21.542717], [5.541639, 5.500402, 29.809589], [5.604737, 5.431506, 38.143596], [5.532624, 5.452225, 46.514961], [3.111855, 2.987453, 29.818347], [3.143107, 2.962901, 38.155485], [3.273697, 2.828127, 46.50992], [5.676604, 0.038099, 23.593824], [5.741485, -0.054515, 31.919759], [5.793874, -0.093266, 40.263737], [2.875884, 2.853321, 23.57447], [2.899985, 2.786985, 31.919759], [2.947643, 2.74974, 40.260818], [2.813204, 2.823569, -0.020374], [5.725729, -0.025567, 27.754871], [5.764879, -0.076321, 36.088358], [5.803107, -0.106538, 44.436299], [2.863683, 2.815488, 27.749145], [2.923379, 2.765179, 36.088358], [2.981158, 2.729414, 44.43125], [2.822096, 0.053292, 25.700733], [2.858189, 0.003936, 33.991612], [2.904561, -0.030088, 42.331381], [0.05808, 2.85475, 25.713795], [0.13346, 2.735908, 34.047726], [0.178355, 2.723411, 42.387197], [2.819722, 5.8064, 21.560807], [2.941374, 5.576052, 29.856793], [2.988569, 5.526422, 38.185105], [3.014557, 5.52055, 46.512048], [5.656177, 2.835444, 29.797523], [5.713299, 2.794451, 38.12899], [5.790183, 2.748266, 46.45618]]}}, "run_times": ["r²SCAN relaxation of a strained layer in the DFT code, 4 runs (20 atoms): 38 to 120 s each on 16 vCPUs (AMD EPYC, Intel Xeon).", "r²SCAN bands and permittivity of a strained layer in the DFT code, 2 runs (20 atoms): 162 to 175 s each on 16 vCPUs (AMD EPYC).", "r²SCAN, HSE06, dielectric-dependent hybrid and spin–orbit levels of a strained layer in the DFT code, 2 runs (20 atoms): 151 to 210 s each on 16 vCPUs (AMD EPYC).", "r²SCAN relaxation of the superlattice (120 atoms): 188 s on 16 vCPUs (AMD EPYC)."]}